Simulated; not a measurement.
{"formula": "Sr2ScPt3As4", "space_group": "P-4m2", "property": "relaxed structure and formation energy", "method": {"name": "r²SCAN", "program": "our DFT code", "known_error": "On compounds other than oxides and halides in our tests, it missed measured formation enthalpies by 0.06 eV per atom and volumes by 1.6% on average. Its competing phases and elements may have used any of our builds. Put on one zero, their energies agreed within 0.13 meV per atom in nine of ten, but about one magnetic run in fifty ended in another state."}, "notes": ["A learned potential took the relaxation's first steps, and DFT finished it. No distortion of lower symmetry was looked for, except any that an order of spins or orbitals brings, so the crystal may be unstable against one.", "The values with spin–orbit coupling rest on a further run, with no atom moved. All the others leave it out. In our tests on six compounds, our DFT code and VASP differed by 0.01 eV per atom on average in the coupling's effect on the formation energy.", "The hull is built from a list of measured and predicted phases of these elements, in the same method. Most of those were relaxed by a learned potential and then loosely by DFT, which in a few left the potential's cell as it was.", "In our tests the cohesive energies of 22 transition metals missed by 0.4 eV per atom on average, and a compound carries its elements' errors in proportion.", "The states at the Fermi level are averaged over about 0.1 eV.", "A label such as Pt1 counts that element's sites, in the structure's order.", "Our list of phases has no other structure of this formula, so none was compared."], "structure": {"cell": {"a": 4.447, "c": 10.515}, "sites": [["Sr", "2g", 0, 0.5, 0.2669], ["Sc", "1a", 0, 0, 0], ["Pt", "1b", 0.5, 0.5, 0], ["Pt", "2g", 0, 0.5, 0.6106], ["As", "1c", 0.5, 0.5, 0.5], ["As", "1d", 0, 0, 0.5], ["As", "2g", 0, 0.5, 0.8575]], "relaxed_in": "r²SCAN", "before_relaxation": {"source": "a calculated one from the Alexandria database", "space_group": "P-4m2", "cell": {"a": 4.458, "c": 10.675}, "sites": [["Sr", "2g", 0, 0.5, 0.2652], ["Sc", "1a", 0, 0, 0], ["Pt", "1b", 0.5, 0.5, 0], ["Pt", "2g", 0, 0.5, 0.6149], ["As", "1c", 0.5, 0.5, 0.5], ["As", "1d", 0, 0, 0.5], ["As", "2g", 0, 0.5, 0.8575]]}}, "values": {"formation_energy_eV_per_atom": -1.038, "energy_above_hull_meV_per_atom": 104, "cohesive_energy_eV_per_atom": 4.65, "band_gap_eV": 0.0, "states_at_fermi_level_per_eV_per_atom": 0.29, "unenhanced_sommerfeld_coefficient_mJ_per_K2_per_mol_of_atoms": 0.67, "density_g_per_cm3": 8.83, "volume_Å3_per_atom": 20.79, "magnetic_order": "none", "formation_energy_with_spin_orbit_eV_per_atom": -1.023, "band_gap_with_spin_orbit_eV": 0.0, "states_at_fermi_level_with_spin_orbit_per_eV_per_atom": 0.27, "dimensions_of_bonding": 3, "is_polar": false, "nearest_neighbours_Å": {"Pt–As": 2.51, "Sc–As": 2.68, "Sr–As": 3.31}, "neighbours": {"Sr": "8 As (4 at 3.31 and 4 at 3.41 Å) and 4 Pt at 3.40 Å", "Sc": "4 As at 2.68 Å and 4 Pt at 3.14 Å [ScAs₄ tetrahedron]", "Pt1": "4 As at 2.68 Å and 4 Sc at 3.14 Å [PtAs₄ tetrahedron]", "Pt2": "5 As (4 at 2.51 and 1 at 2.60 Å) [distorted PtAs₅ square pyramid]", "As1 and As2": "4 Pt at 2.51 Å and 4 Sr at 3.31 Å", "As3": "3 Pt (1 at 2.60 and 2 at 2.68 Å), 2 Sc at 2.68 Å and 4 Sr at 3.41 Å"}, "shortest_distances_of_other_pairs_Å": {"Sr–Sc": 3.58, "Pt–Pt": 3.91}, "lowest_mixture_of_other_formulas": [{"formula": "SrPtAs", "space_group": "I4_1md", "share_of_atoms": 0.533, "formation_energy_eV_per_atom": -1.164, "structure_is_from": "Alexandria"}, {"formula": "SrPt4As6", "space_group": "C2/c", "share_of_atoms": 0.244, "formation_energy_eV_per_atom": -0.769, "structure_is_from": "the Materials Project"}, {"formula": "ScAs", "space_group": "Fm-3m", "share_of_atoms": 0.178, "formation_energy_eV_per_atom": -1.593, "structure_is_from": "the Materials Project"}, {"formula": "ScPt3", "space_group": "Pm-3m", "share_of_atoms": 0.044, "formation_energy_eV_per_atom": -1.119, "structure_is_from": "the Materials Project"}], "energy_above_that_mixture_meV_per_atom": 104}, "notes_on_the_results": {"notes": ["Through its 8 As, Sr shares faces with 4 Sr and 5 Pt, edges with 4 Sr, 2 Sc and 2 Pt, and corners with 4 Sr, 4 Sc and 8 Pt. Through its 4 As, Sc shares edges with 4 Sr and 4 Pt, and corners with 8 Sr, 4 Sc (Sc–As–Sc 112°) and 4 Pt. Through its 4 As, Pt1 shares edges with 4 Sr and 4 Sc, and corners with 8 Sr and 8 Pt (Pt–As–Pt 112 to 124°). Through its 5 As, Pt2 shares faces with 5 Sr, edges with 4 Pt, and corners with 4 Sr, 2 Sc and 6 Pt (Pt–As–Pt 124 to 125°).", "The formation energy is relative to fcc Sr (ferromagnetic in r²SCAN, unlike the real metal; the moments lower that metal by about 8 meV per Sr atom), hcp Sc (ferromagnetic in r²SCAN, unlike the real metal; the moments lower that metal by about 40 meV per Sc atom), fcc Pt and black As (not its usual form).", "No lower state came from starting with parallel spins."]}, "run_times": {"relaxation_and_ground_state": ["The learned potential PET-MAD, first guess at the structure, which DFT may not use (10 atoms): 18 s on 4 vCPUs (AMD EPYC).", "Our DFT code, r²SCAN single point, 5 runs (10 atoms): from 15 s (192 k-points, light settings) to 30 s (432 k-points) on 4 vCPUs (Intel Xeon), summing to 1.9 min.", "Our DFT code, r²SCAN relaxation, 2 runs (10 atoms): 10 s (196 k-points, 4 steps) and 24 s (432 k-points, 5 steps) on 16 vCPUs (AMD EPYC).", "Our DFT code, r²SCAN single point with band energies (10 atoms, 256 k-points, bands at 121 k-points): 12 s on 16 vCPUs (AMD EPYC).", "Our DFT code, r²SCAN single point with density of states (10 atoms, 147 k-points, 1,176-point k-mesh for the density of states): 12 s on 16 vCPUs (AMD EPYC).", "Our DFT code, r²SCAN+SOC single point with density of states (10 atoms, 147 k-points, 1,176-point k-mesh for the density of states): 35 s on 16 vCPUs (AMD EPYC).", "Together these used 34 vCPU-minutes."]}}